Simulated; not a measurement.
{"formula": "AlCrSnO6", "space_group": "P4_2nm", "property": "Mössbauer parameters", "of": {"nucleus": "119Sn"}, "method": {"name": "r²SCAN", "program": "dft", "known_error": "In our tests its isomer shifts missed 27 measured ones by 0.12 mm/s on average, and its splittings were typically a quarter off, and too large for tin(II)."}, "notes": ["The parameters are for atoms at rest. Velocities are for the γ ray of 23.87 keV. They are calculated without the U, on the structure and in the magnetic order that r²SCAN+U gave. The splitting has the sign of eQVzz, for the excited level's tabulated quadrupole moment Q of −132 mb (Stone, IAEA, INDC(NDS)-0833, 2021).", "The hyperfine field rests on the calculated magnetic order, leaves out its orbital and dipolar parts, and isn't given as a value. At Sb in Pd₂MnSb it was 15% too large (Phys. Rev. C 13, OSTI 7362589).", "The isomer shift is against CaSnO₃ or SnO₂, from the density at the nucleus by a straight line that is fitted to the measured shifts of 27 sites. How well it ranks similar crystals hasn't been tested.", "Spin–orbit coupling is left out, which can move the gradients at and beside Sn. In our tests it moved some heavy elements' by next to nothing, and Bi's in Bi₂Se₃ by over half.", "The gradients are those of the magnetic state, whose order, uneven filling of the orbitals or slight distortion can give a site a gradient or an asymmetry that the structure's symmetry forbids.", "The remaining notes are on the crystal's structure and ground state.", "r²SCAN+U can choose the wrong magnetic order, or give one to a crystal that really has none."], "caution": "The crystal's structure or ground state is in some doubt; see the notes after the results.", "values": {"sites": {"Sn": {"isomer_shift_mm_per_s": 0.13, "quadrupole_splitting_mm_per_s": -0.47, "Vzz_1e21_V_per_m2": 5.58, "asymmetry": 0.21, "Vzz_axis": "at right angles to c", "contact_hyperfine_field_T": null}}}, "structure": {"cell": {"a": 4.502, "c": 8.921}, "sites": [["Al", "2a", 0, 0, 0], ["Cr", "2a", 0, 0, 0.3314], ["Sn", "2a", 0, 0, 0.6656], ["O", "4c", 0.1824, 0.1824, 0.1677], ["O", "4c", 0.2032, 0.2032, 0.4877], ["O", "4c", 0.2086, 0.2086, 0.8428]], "relaxed_in": "r²SCAN+U (U = 1 eV on Cr)", "starting_structure": "a calculated one from the Alexandria database"}, "ground_state": {"method": "r²SCAN+U", "program": "dft", "energy_above_hull_meV_per_atom": 117, "magnetic_order": "ferromagnetic", "kind_of_order_is_decided_in_this_method": false}, "notes_on_the_results": {"notes": ["At Sn the calculation gives a contact hyperfine field of +29.3 T, counted as positive along the crystal's net spin moment.", "By Löwdin's projections, Sn's valence shell holds 0.80 s and 1.42 p electrons, of which the p orbital along the axis of Vzz holds 0.46 electrons, and the two across it 0.48 each on average. These counts move charge from anions to cations, so they compare only between sites with like neighbours, and to about 0.03 electron. In our tests an imbalance of under 0.2 electron followed the gradient poorly. In a few test crystals an s electron was worth about +3.6 mm/s of shift, and a p electron −0.4.", "The remaining notes are on the crystal's structure and ground state.", "The magnetic order is undecided, since the lowest states are too close to rank with confidence.", "The electrons with a U may settle in several states, and this is the lowest that a search found in this cell.", "The crystal comes out as a metal with its U, which suits insulators: a U favours moments, and an order of charges or orbitals that would open a gap can be missed."]}, "run_times": {"this_property": ["r²SCAN single point (18 atoms, 75 k-points, spin-polarised): 32 s on 4 vCPUs (AMD EPYC).", "r²SCAN single point, 2 runs (18 atoms, 486 k-points, spin-polarised): 40 to 44 s each on 16 vCPUs (AMD EPYC).", "r²SCAN single point with electric field gradients, 2 runs (18 atoms, spin-polarised): 41 s (486 k-points) and 68 s (980 k-points) on 16 vCPUs (AMD EPYC).", "Together these used 54 vCPU-minutes."]}}